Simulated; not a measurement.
{"formula": "NiPtP", "space_group": "Pmn2_1", "property": "orbital make-up of the electronic states", "method": {"name": "r²SCAN, with Löwdin's projections of the states", "program": "our DFT code", "known_error": "In our tests on 61 crystals, our DFT code and VASP agreed within 0.05 eV on a centre and 1 point on a share nine times in ten, but another choice of orbitals often changes a share by 10 to 60% of itself, and typically moves a centre by 0.1 eV, or by 0.3 for an early metal's d and 0.7 for a metal's p."}, "notes": ["Our DFT code projects the states on free atoms' orbitals, made orthogonal by Löwdin's method, and our own script averages over energy, so counts and shares are approximate.", "A shell's centre is the mean energy of the middle 80% of its filled states, over all its element's atoms, and its marks are the means around their 10% and 90% points. Its count includes its share of the bonds, so a formally empty shell has one too.", "Energies are from the Fermi level, and states are counted down to −12 eV, or −17 for P 3p. A shell may have gaps between its marks, so its centre is a mean and needn't be a level. Weight in a distant band can pull a mark far out, and the centre too.", "Densities of states are of both spins, and are converged to about 5%, except beside narrow peaks and in dips. Those at the Fermi level are averaged over about 0.1 eV, so beside a steep edge they take in its tail.", "The rest of the states lies in shells that aren't named, such as most elements' outer s, or in no orbital, as between the atoms. Most metals' empty p shells aren't projected on, so their neighbours' counts and shares take in part of that weight.", "These states are calculated without spin–orbit coupling, which would split Pt 5d."], "structure": {"cell": {"a": 3.464, "b": 5.847, "c": 4.002}, "sites": [["Ni", "2a", 0, 0.0364, 0], ["Pt", "2a", 0, 0.5905, 0.2755], ["P", "2a", 0, 0.2154, 0.4832]], "relaxed_in": "r²SCAN", "starting_structure": "a calculated one from the Alexandria database"}, "values": {"filled_shells": {"Ni 3d": {"electrons_per_atom": 8.8, "centre_eV": -2.61, "lower_mark_eV": -4.8, "upper_mark_eV": -1.2}, "Pt 5d": {"electrons_per_atom": 8.8, "centre_eV": -4.16, "lower_mark_eV": -6.9, "upper_mark_eV": -2.0}, "P 3p": {"electrons_per_atom": 3.7, "centre_eV": -5.94, "lower_mark_eV": -8.1, "upper_mark_eV": -1.8}}, "states_at_the_fermi_level_per_eV_per_atom": 0.37, "mean_states_per_eV_per_atom_in_ranges_from_the_fermi_level": {"−1.5 to 0 eV": 0.48, "−0.3 to 0 eV": 0.6, "0 to 0.3 eV": 0.4, "0 to 1.5 eV": 0.49}, "shares_at_the_fermi_level_percent": {"Ni 3d": 47, "P 3p": 24, "Pt 5d": 16, "the rest": 14}, "states_at_the_fermi_level_per_eV_per_atom_of_its_element": {"Ni 3d": 0.52, "Pt 5d": 0.17, "P 3p": 0.26}}, "ground_state": {"method": "r²SCAN", "program": "our DFT code", "energy_above_hull_meV_per_atom": 69, "magnetic_order": "none"}, "notes_on_the_results": {"notes": ["Within 1.5 eV of the Fermi level the density of states, per eV and atom and averaged over about 0.1 eV, is highest (0.97) at the lower end of that range. Within 1.5 eV of the Fermi level it is lowest (0.16) at −0.85 eV."]}, "run_times": {"this_property": ["Our DFT code, r²SCAN single point with density of states (6 atoms, 540 k-points, 3,344-point k-mesh for the density of states): 35 s on 16 vCPUs (Intel Xeon)."]}}